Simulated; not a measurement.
{"formula": "IrPd3B2", "space_group": "C2/m", "property": "optical response and colour of a metal", "method": {"name": "r²SCAN", "program": "dft", "known_error": "In our tests on 21 metals, its reflectance near 633 nm missed the measured one by 4 percentage points in the median, but by 19 to 28 in copper, TiN and AuAl₂, and in an earlier test by 38 in VN."}, "notes": ["The spectrum is that of independent particles, without local fields or spin–orbit coupling. The free electrons' damping isn't calculated, but taken as 0.1 eV. The transitions between bands are smeared by 0.1 eV, and their lifetimes, which would smooth peaks and dips, are left out.", "A reflectance is a flat surface's at normal incidence, and the colour is that of its mirror reflection in daylight. They and ε are means over polarisations. The film is free-standing and has that mean ε, and the sunlight is AM1.5G. The sphere is far smaller than the wavelength, and a value for a range is a mean over photon energy.", "The lowest plasmon is taken as the first energy at which ε₁ rises through zero with an ε₂ under 2, or under 5 if that zero is sharp."], "values": {"unscreened_plasma_energy_of_free_electrons_eV": 4.07, "least_unscreened_plasma_energy_over_polarisations_eV": 3.56, "polarisation_of_plasmon_and_onset": "in the direction in which the crystal conducts best", "lowest_plasmon_eV": null, "interband_onset_eV": null, "reflectance_percent": {"450 nm": 48, "550 nm": 50, "633 nm": 54, "650 nm": 54}, "permittivity_at_633_nm": {"ε1": -0.96, "ε2": 19}, "interband_ε2": {"0.5 eV": 59, "0.75 eV": 40, "1 eV": 38, "1.25 eV": 31, "1.5 eV": 22, "2 eV": 18, "3 eV": 12, "5 eV": 7.7}, "plasmonic_quality_−ε1/ε2_at_633_nm": 0.05, "colour_CIELAB": {"L*": 77, "a*": 1, "b*": 3, "C*": 3}, "sunlight_absorbed_by_an_opaque_piece_percent": 42, "daylight_through_a_10_nm_film_percent": 26, "width_of_hyperbolic_range_eV": 0.0, "absorption_of_a_small_sphere_in_water_um2_per_um3": {"400 to 700 nm": 17, "700 to 1350 nm": 5.4}, "mean_interband_ε2_from_800_to_2500_nm": 36}, "structure": {"cell": {"a": 12.274, "b": 3.331, "c": 8.317, "beta": 116.57}, "sites": [["Ir", "4i", 0.0754, 0, 0.1801], ["Pd", "4i", 0.1721, 0, 0.5417], ["Pd", "4i", 0.2818, 0, 0.9041], ["Pd", "4i", 0.4373, 0, 0.2898], ["B", "4i", 0.1111, 0, 0.9352], ["B", "4i", 0.3701, 0, 0.655]], "relaxed_in": "r²SCAN", "starting_structure": "a calculated one from the Alexandria database"}, "ground_state": {"method": "r²SCAN", "program": "dft", "energy_above_hull_meV_per_atom": 45, "magnetic_order": "none"}, "notes_on_the_results": {"notes": ["The free electrons' plasma energy is 4.07 eV (4.3 along b, 4.3 at 21° from c and 3.6 at 48° from a). The plasmon is given for light polarised in the direction in which the crystal conducts best. That polarisation's ε₁ first rises through zero at 3.13 eV, but with an ε₂ of 12 that is too damped to count as a plasmon. That polarisation has no plasmon up to 24 eV.", "For light polarised in the direction in which the crystal conducts best, the ε₂ of the transitions between bands is already over 1 at 0.3 eV, the lowest energy that is looked at, so no onset is given.", "At 633 nm, by axis, ε is −2.2 + 15i at 11° from c, −2.0 + 19i along b and 1.3 + 22i at 38° from a. Depending on the polarisation, the reflectance runs from 52 to 55%, a contrast of 3 points.", "The absorption of a small sphere of it in water has no strong, clear peak between 0.5 and 5 eV, but rises to 52 μm² per μm³ by 5 eV. The sphere's plasmon needs ε₁ near −3.5 and a small ε₂.", "From 3.18 eV to 4.85 eV, ε₁ is negative for one polarisation and positive for another, and that is the widest of several such stretches. But to count as hyperbolic it has to be larger in size than ε₂ in both, and no such range is 0.05 eV wide. Within that stretch it comes nearest at 3.60 eV, where ε is −1.6 + 11i along b and 1.7 + 9.9i nearly perpendicular to the ab plane."]}, "run_times": {"this_property": ["r²SCAN single point with independent-particle optics (12 atoms, 432 k-points, 168 bands, k·p interpolation between the k-points): 1.9 min on 16 vCPUs (Intel Xeon)."]}}